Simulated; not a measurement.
{"formula": "SrCaGe4", "space_group": "F-43m", "property": "orbital make-up of the electronic states", "method": {"name": "r²SCAN, with Löwdin's projections of the states", "program": "our DFT code", "known_error": "In our tests on 61 crystals, our DFT code and VASP agreed within 0.05 eV on a centre and 1 point on a share nine times in ten, but another choice of orbitals often changes a share by 10 to 60% of itself, and typically moves a centre by 0.1 eV, or by 0.3 for an early metal's d and 0.7 for a metal's p."}, "notes": ["Our DFT code projects the states on free atoms' orbitals, made orthogonal by Löwdin's method, and our own script averages over energy, so counts and shares are approximate.", "A shell's centre is the mean energy of the middle 80% of its filled states, over all its element's atoms, and its marks are the means around their 10% and 90% points. Its count includes its share of the bonds, so a formally empty shell has one too.", "Energies are from the valence-band top, and states are counted down to −17 eV. A shell may have gaps between its marks, so its centre is a mean and needn't be a level. Weight in a distant band can pull a mark far out, and the centre too.", "The shares of the highest filled and the lowest empty state are means over any states that are degenerate with them. Those within 0.3 eV can differ, since a flatter band nearby can outweigh that state.", "The rest of the states lies in shells that aren't named, such as most elements' outer s, or in no orbital, as between the atoms. Most metals' empty p shells aren't projected on, so their neighbours' counts and shares take in part of that weight.", "The empty d shells of Sr and Ca are projected on for the shares, and not for the counts.", "The d shells of Sr and Ca are wide enough to take in part of the neighbours' states, so their weight in the filled states can be too high."], "caution": "The crystal's structure or ground state is in some doubt; see the notes after the results.", "values": {"filled_shells": {"Ge 4s": {"electrons_per_atom": 1.6, "centre_eV": -7.73, "lower_mark_eV": -11.8, "upper_mark_eV": -1.9}, "Ge 4p": {"electrons_per_atom": 2.9, "centre_eV": -3.08, "lower_mark_eV": -8.4, "upper_mark_eV": -0.8}}, "shares_within_0.3_eV_of_the_valence_band_top_percent": {"Ge 4p": 62, "Ge 4s": 22, "Ca 3d": 7, "Sr 4d": 4, "the rest": 5}, "shares_within_0.3_eV_of_the_conduction_band_bottom_percent": {"Ge 4p": 51, "Sr 4d": 20, "Ca 3d": 13, "Ge 4s": 12, "the rest": 4}, "shares_of_the_highest_filled_state_percent": {"Ge 4p": 58, "Ge 4s": 31, "Ca 3d": 1, "the rest": 10}, "shares_of_the_lowest_empty_state_percent": {"Ge 4p": 58, "Ca 3d": 40, "the rest": 2}}, "structure": {"cell": {"a": 8.231}, "sites": [["Sr", "4a", 0, 0, 0], ["Ca", "4c", 0.25, 0.25, 0.25], ["Ge", "16e", 0.6142, 0.6142, 0.6142]], "relaxed_in": "r²SCAN", "starting_structure": "a calculated one from the Alexandria database"}, "ground_state": {"method": "r²SCAN", "program": "our DFT code", "energy_above_hull_meV_per_atom": 197, "magnetic_order": "none"}, "notes_on_the_results": {"notes": ["The remaining notes are on the crystal's structure and ground state.", "In r²SCAN, a gap as narrow as this crystal's is often half the real one, or less."]}, "run_times": {"this_property": ["Our DFT code, r²SCAN single point with density of states, 4 runs (6 atoms, 12×12×12 k-mesh for the density of states): from 19 s (6×6×6 k-mesh) to 56 s (9×9×9 k-mesh) on 4 vCPUs (Intel Xeon), summing to 2.3 min.", "Of these, the runs added for the analysis of the shells (methods run: r²SCAN) used 3.9 vCPU-minutes.", "Of these, the runs added for the analysis of the band edges (methods run: r²SCAN) used 5.3 vCPU-minutes.", "A calculation may also rest on runs that weren't added for it."]}}